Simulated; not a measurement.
{"material": "amorphous SiO₂/largely crystalline HfO₂ with an oxide layer of 50% Al and 50% Y", "family": "dipole layers between amorphous silica and largely crystalline hafnia", "design": {"dopant": "Y", "codopant": "Al", "share": 50}, "added_cations_1e14_per_cm2": {"Al": 3.63, "Y": 3.63}, "method": "Learned potentials made this structure. NEP89 quenched the two films, and PET-MAD relaxed them, and then, with every mass set to 25 u, melted the middle of the stack at 5000 K, held it at 3200 K for 4.5 ps, cooled it to 1400 K in 9 ps and then to 100 K, and relaxed it. r²SCAN at 500 eV (PAW, Γ point, dipole correction) then relaxed it for up to 12 steps, towards 0.12 eV/Å. Atoms tagged 0 stayed where the potentials put them, and those tagged 2 moved as one body. The undoped stacks' and crystalline oxides' values were calculated beforehand in the DFT code, with the same PAW files. A threshold shift is the vacuum step of a blank, which is the same stack with a layer of HfO₂, less this stack's.", "check_against_measurements": "This method missed its check: for six elements, differences between mean shifts were 0.32 V off, where 0.25 was allowed and predicting no change gives 0.44. That supports a large change's direction, and not its size. The other quantities are unchecked. Measured with Al alone, in other stacks: +40 mV for each 10¹⁴/cm² (Suarez-Segovia et al., IEEE Electron Device Letters), and +0.12 V for 0.56 nm of its oxide (Zheng et al., IEEE Transactions on Electron Devices, 2022). Measured with Y alone, in other stacks: −0.14 V for 0.1 nm of its oxide, and −0.22 V for 0.7 nm (Zheng et al., IEEE Transactions on Electron Devices, 2022).", "limits": "There is no silicon channel, gate metal or fixed charge, and the layer was put at the interface by hand. The potentials have no explicit long-range electrostatics. PET-MAD's energies favour large dipoles more than r²SCAN's do, so it probably exaggerates differences between layers. The slab's free faces can set its gap. The melt's height is fixed by an assumed volume for each oxide, which the added thickness mostly repeats.", "note": "This is one small glass. Its step scatters from glass to glass by 0.6 to 1.2 V, depending on the layer, so only the mean of many is a prediction. A state's shares are as the DFT code divides it among the atoms, and another division would give other shares.", "zero_of_the_shifts": "The blank only adds HfO₂ to HfO₂, which should shift nothing, yet its vacuum step lies 0.26 ± 0.05 V from that of the stack with no layer, for an unknown cause. So the zero of these shifts is unsure by about that much, and those from the blank were mostly more negative than the measured ones. This layer's mean shift is negative from the blank and positive from the stack with no layer, so the calculation doesn't show which way it moves a threshold.", "threshold_shift_of_all_cells_V": {"mean": -0.181, "standard_error": 0.07, "cells": 128, "mean_from_the_stack_with_no_layer": 0.084}, "r2SCAN": {"vacuum_step_hafnia_less_silica_eV": -1.42, "slab_gap_eV": 3.429, "highest_filled_state_shares": {"O": 0.95, "Si": 0.04, "Hf": 0.0, "Y": 0.0, "Al": 0.0}, "lowest_empty_state_shares": {"O": 0.44, "Si": 0.0, "Hf": 0.56, "Y": 0.0, "Al": 0.0}, "threshold_shift_V": -0.008, "largest_force_left_eV_per_angstrom": 0.11, "dopants": {"Al": {"effective_coordination_number": 3.89, "oxygen_bond_angstrom": 1.776, "share_of_its_oxygens_on_Si": 0.43, "share_of_its_oxygens_on_Hf": 0.5}, "Y": {"effective_coordination_number": 4.84, "oxygen_bond_angstrom": 2.218, "share_of_its_oxygens_on_Si": 0.44, "share_of_its_oxygens_on_Hf": 0.61}}, "Si_O_Si_bridges": 41, "oxygens_on_one_Si": 15, "O_O_bonds": 0}, "structure_from_the_learned_potentials": {"cell_angstrom": [10.5, 10.5, 29.0], "elements": "O Si Si Si O O O Si O O O Si Si O Si O Si Si Si O Si O O Si O O O Si Si O O O O O Si O O Si O O Si O O O O Si O O Si O O O O Si O Si O O O Si Si O O Si O O O O O O O O O O O O O O O Hf O O O Hf O O O Hf O O Hf O Hf O O O O Hf O O O Hf O O Hf O O Hf Hf Hf O O O Hf O Hf O O O O O Hf Hf Hf Hf O O O Hf Hf O O Hf O O O Hf Hf Hf O Hf O O O O Y Al O O O O Al O Al Y Y Y Al O O O O O O", "tags": "00111100000110111001000110100110001110100111110011010100111110001101111012212111111212121221211121122221122121122121221212122111122212221121222111111111111111111111", "positions_angstrom": [[3.377, 3.662, 6.048], [4.443, 4.417, 7.032], [7.202, 6.583, 9.214], [5.874, 2.396, 10.911], [9.595, 0.208, 13.548], [3.361, 0.749, 12.679], [4.053, 10.207, 8.497], [3.452, 9.07, 7.494], [10.32, 10.194, 5.862], [0.429, 7.787, 7.145], [9.6, 4.135, 7.359], [4.814, 0.164, 12.549], [5.24, 10.359, 9.615], [0.727, 4.237, 5.404], [6.655, 6.215, 15.772], [5.558, 1.443, 9.674], [0.995, 7.657, 11.519], [1.226, 7.245, 8.493], [0.24, 4.218, 8.478], [2.853, 5.24, 13.239], [5.361, 7.169, 6.976], [0.87, 9.965, 8.316], [9.397, 2.346, 5.371], [9.391, 9.316, 12.748], [0.729, 1.29, 10.208], [4.699, 8.564, 6.59], [8.16, 9.339, 11.681], [9.644, 3.925, 5.772], [10.428, 0.563, 8.992], [5.38, 9.84, 13.819], [9.132, 10.335, 9.557], [4.219, 6.012, 6.909], [7.773, 5.666, 8.004], [6.551, 6.678, 5.984], [0.83, 2.843, 10.729], [4.637, 3.386, 11.076], [10.216, 3.669, 9.885], [0.819, 9.331, 6.816], [7.269, 3.151, 10.786], [2.749, 7.837, 8.331], [1.814, 3.294, 6.251], [8.294, 7.729, 9.589], [5.841, 1.568, 12.411], [9.198, 8.03, 13.694], [4.82, 7.047, 12.909], [3.53, 6.398, 12.214], [6.019, 4.172, 6.639], [0.948, 5.666, 8.589], [8.059, 9.26, 10.054], [6.676, 9.691, 9.343], [9.992, 1.498, 7.738], [0.376, 6.37, 12.154], [1.41, 1.772, 5.84], [3.656, 4.211, 10.108], [2.364, 9.515, 6.366], [7.235, 5.285, 6.494], [2.566, 7.692, 11.954], [2.231, 3.525, 10.368], [0.753, 7.808, 9.923], [9.579, 7.292, 15.083], [7.379, 4.578, 11.65], [4.112, 3.984, 8.556], [5.928, 7.349, 8.504], [10.37, 1.303, 6.157], [6.888, 5.724, 10.554], [0.646, 2.799, 12.311], [1.483, 3.366, 7.849], [0.385, 9.135, 12.056], [4.89, 9.882, 11.127], [6.89, 4.604, 16.479], [3.69, 5.711, 10.721], [8.346, 4.826, 5.378], [9.124, 6.805, 17.869], [3.096, 5.51, 21.812], [10.095, 0.259, 21.809], [8.216, 1.311, 19.97], [6.594, 8.037, 21.622], [6.564, 1.907, 17.527], [7.084, 2.071, 14.981], [6.032, 9.348, 19.705], [5.945, 9.629, 17.68], [1.23, 1.491, 19.968], [1.863, 0.995, 17.188], [10.096, 4.036, 23.197], [1.243, 7.008, 19.892], [8.344, 2.742, 23.569], [7.86, 8.868, 19.124], [1.345, 1.372, 22.091], [2.091, 2.481, 14.627], [4.844, 7.994, 23.577], [3.096, 4.034, 23.194], [9.593, 3.586, 15.186], [4.847, 1.371, 22.091], [4.93, 7.685, 19.804], [5.812, 4.39, 18.935], [5.227, 1.052, 19.889], [3.094, 2.783, 21.608], [8.283, 3.056, 16.414], [1.821, 7.921, 17.306], [1.349, 5.182, 23.628], [3.095, 0.256, 21.806], [8.345, 6.628, 22.109], [1.344, 2.742, 23.562], [6.532, 6.777, 17.419], [2.427, 6.594, 15.938], [8.346, 10.438, 23.625], [10.096, 5.512, 21.816], [7.676, 8.482, 17.087], [10.094, 9.291, 23.204], [2.628, 9.671, 16.502], [3.768, 2.814, 17.527], [4.845, 2.741, 23.563], [10.088, 2.787, 21.61], [7.65, 5.533, 18.594], [4.846, 5.181, 23.627], [9.902, 7.795, 19.433], [10.086, 8.038, 21.622], [8.342, 7.995, 23.584], [8.344, 3.674, 18.552], [6.594, 2.785, 21.609], [7.786, 10.168, 15.978], [8.345, 1.375, 22.094], [6.679, 2.578, 19.396], [4.847, 6.623, 22.105], [6.597, 4.034, 23.197], [9.519, 1.609, 17.304], [3.27, 9.598, 18.616], [10.351, 9.64, 18.797], [6.078, 0.61, 16.124], [3.095, 9.29, 23.2], [6.597, 5.51, 21.814], [1.346, 10.437, 23.622], [10.017, 1.017, 19.128], [4.844, 10.437, 23.623], [1.342, 7.995, 23.576], [8.347, 5.183, 23.629], [3.009, 7.665, 19.123], [4.664, 4.596, 17.111], [6.595, 9.289, 23.203], [3.544, 6.142, 17.827], [1.345, 6.624, 22.105], [6.596, 0.257, 21.809], [3.093, 8.035, 21.62], [8.381, 6.498, 20.128], [3.556, 8.145, 15.295], [9.932, 0.138, 15.722], [3.153, 3.904, 14.33], [8.81, 4.764, 12.242], [6.482, 7.843, 15.266], [9.598, 8.511, 16.161], [1.401, 10.049, 15.005], [2.956, 2.007, 16.12], [2.797, 4.642, 15.917], [6.048, 2.896, 13.816], [10.482, 4.668, 13.415], [1.358, 0.8, 13.13], [3.127, 1.288, 19.067], [5.059, 8.117, 14.251], [4.62, 3.068, 14.807], [8.324, 6.272, 15.365], [0.514, 6.49, 15.091], [4.058, 0.541, 15.97], [5.087, 5.78, 15.449], [6.377, 4.318, 12.918]]}, "structure_after_r2SCAN": {"cell_angstrom": [10.5, 10.5, 29.0], "elements": "O Si Si Si O O O Si O O O Si Si O Si O Si Si Si O Si O O Si O O O Si Si O O O O O Si O O Si O O Si O O O O Si O O Si O O O O Si O Si O O O Si Si O O Si O O O O O O O O O O O O O O O Hf O O O Hf O O O Hf O O Hf O Hf O O O O Hf O O O Hf O O Hf O O Hf Hf Hf O O O Hf O Hf O O O O O Hf Hf Hf Hf O O O Hf Hf O O Hf O O O Hf Hf Hf O Hf O O O O Y Al O O O O Al O Al Y Y Y Al O O O O O O", "tags": "00111100000110111001000110100110001110100111110011010100111110001101111012212111111212121221211121122221122121122121221212122111122212221121222111111111111111111111", "positions_angstrom": [[3.377, 3.662, 6.048], [4.443, 4.417, 7.032], [7.208, 6.603, 9.197], [5.767, 2.467, 10.896], [9.339, 0.263, 13.451], [3.135, 0.798, 12.524], [4.053, 10.207, 8.497], [3.452, 9.07, 7.494], [10.32, 10.194, 5.862], [0.429, 7.787, 7.145], [9.6, 4.135, 7.359], [4.617, 0.275, 12.493], [5.21, 10.403, 9.61], [0.727, 4.237, 5.404], [6.28, 6.327, 15.715], [5.474, 1.494, 9.679], [0.826, 7.687, 11.495], [1.226, 7.245, 8.493], [0.24, 4.218, 8.478], [2.704, 5.29, 13.121], [5.361, 7.169, 6.976], [0.87, 9.965, 8.316], [9.397, 2.346, 5.371], [9.17, 9.349, 12.684], [0.705, 1.308, 10.218], [4.699, 8.564, 6.59], [7.968, 9.381, 11.6], [9.644, 3.925, 5.772], [10.428, 0.563, 8.992], [5.085, 10.001, 13.837], [9.123, 10.347, 9.551], [4.219, 6.012, 6.909], [7.773, 5.666, 8.004], [6.551, 6.678, 5.984], [0.767, 2.875, 10.718], [4.552, 3.479, 11.07], [10.156, 3.676, 9.86], [0.819, 9.331, 6.816], [7.171, 3.2, 10.795], [2.749, 7.837, 8.331], [1.814, 3.294, 6.251], [8.28, 7.778, 9.531], [5.654, 1.66, 12.4], [8.924, 8.074, 13.627], [4.634, 7.161, 12.864], [3.379, 6.47, 12.144], [6.019, 4.172, 6.639], [0.948, 5.666, 8.589], [7.994, 9.302, 9.982], [6.631, 9.756, 9.259], [9.992, 1.498, 7.738], [0.221, 6.409, 12.156], [1.41, 1.772, 5.84], [3.577, 4.275, 10.074], [2.364, 9.515, 6.366], [7.235, 5.285, 6.494], [2.396, 7.755, 11.92], [2.16, 3.579, 10.361], [0.675, 7.815, 9.891], [9.222, 7.362, 15.049], [7.297, 4.629, 11.646], [4.112, 3.984, 8.556], [5.928, 7.349, 8.504], [10.37, 1.303, 6.157], [6.869, 5.782, 10.548], [0.507, 2.848, 12.283], [1.483, 3.366, 7.849], [0.174, 9.151, 12.018], [4.858, 9.935, 11.127], [6.517, 4.732, 16.437], [3.582, 5.793, 10.649], [8.346, 4.826, 5.378], [8.697, 6.918, 17.818], [2.573, 5.667, 21.738], [9.572, 0.416, 21.735], [7.689, 1.418, 19.901], [6.072, 8.194, 21.548], [6.085, 2.087, 17.43], [6.877, 2.176, 14.936], [5.52, 9.49, 19.594], [5.483, 9.776, 17.576], [0.72, 1.618, 19.904], [1.408, 1.094, 17.118], [9.573, 4.193, 23.124], [0.756, 7.153, 19.824], [7.821, 2.899, 23.495], [7.363, 9.0, 19.072], [0.822, 1.53, 22.018], [1.851, 2.585, 14.531], [4.322, 8.152, 23.504], [2.573, 4.192, 23.121], [9.348, 3.707, 15.227], [4.324, 1.529, 22.018], [4.438, 7.811, 19.732], [5.372, 4.536, 18.878], [4.723, 1.212, 19.812], [2.571, 2.94, 21.534], [7.962, 3.211, 16.383], [1.456, 8.045, 17.21], [0.826, 5.339, 23.555], [2.572, 0.414, 21.732], [7.822, 6.785, 22.035], [0.822, 2.899, 23.489], [6.114, 6.898, 17.356], [2.124, 6.703, 15.867], [7.823, 10.596, 23.552], [9.573, 5.669, 21.742], [7.246, 8.623, 17.026], [9.572, 9.449, 23.13], [2.262, 9.793, 16.441], [3.297, 2.961, 17.485], [4.322, 2.898, 23.49], [9.565, 2.944, 21.537], [7.216, 5.651, 18.532], [4.323, 5.338, 23.554], [9.411, 7.932, 19.38], [9.564, 8.196, 21.549], [7.82, 8.153, 23.51], [7.911, 3.788, 18.529], [6.071, 2.942, 21.535], [7.377, 10.308, 15.948], [7.822, 1.532, 22.02], [6.192, 2.7, 19.309], [4.325, 6.781, 22.032], [6.074, 4.191, 23.123], [9.066, 1.69, 17.253], [2.832, 9.73, 18.592], [9.851, 9.768, 18.726], [5.672, 0.778, 16.022], [2.573, 9.447, 23.127], [6.074, 5.667, 21.74], [0.824, 10.594, 23.549], [9.504, 1.132, 19.092], [4.321, 10.594, 23.55], [0.82, 8.153, 23.502], [7.824, 5.34, 23.556], [2.53, 7.782, 19.043], [4.28, 4.696, 17.057], [6.073, 9.447, 23.13], [3.124, 6.246, 17.742], [0.823, 6.782, 22.032], [6.073, 0.414, 21.735], [2.57, 8.192, 21.547], [7.876, 6.649, 20.061], [3.215, 8.291, 15.208], [9.526, 0.244, 15.636], [2.967, 3.978, 14.244], [8.725, 4.743, 12.255], [6.134, 7.964, 15.222], [9.178, 8.614, 16.09], [1.034, 10.152, 14.949], [2.492, 2.125, 16.109], [2.463, 4.739, 15.78], [5.872, 3.017, 13.766], [10.358, 4.704, 13.456], [1.128, 0.83, 13.058], [2.622, 1.424, 19.021], [4.735, 8.259, 14.199], [4.434, 3.162, 14.73], [7.944, 6.361, 15.296], [0.172, 6.578, 15.087], [3.644, 0.705, 15.942], [4.704, 5.899, 15.399], [6.263, 4.43, 12.895]]}, "run_times": ["melt and quench of 2 cells with the learned potential PET-MAD, 64 runs (164 atoms): 1,967 to 5,320 s each on 4 vCPUs (AMD EPYC, Intel Xeon).", "r²SCAN relaxation, 128 runs (164 atoms): 101 to 835 s each on 16 vCPUs (AMD EPYC, Intel Xeon).", "HSE06 single point, 4 runs (164 atoms): 487 to 615 s each on 16 vCPUs (AMD EPYC)."]}